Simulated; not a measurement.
{"formula": "Rb2GaPuBr6", "space_group": "P2_1/c", "property": "Bader charges", "method": {"name": "r²SCAN+U (U = 1 eV on Pu), with Bader's analysis of the density", "program": "our DFT code", "known_error": "In our tests on over 100 crystals, our DFT code's and VASP's mean charges of an element differed by 0.01 e in the median, and by about 0.3 e at most, in perchlorates, where our DFT code's match a calculation with all the electrons."}, "notes": ["A Bader charge is not an oxidation state: in a salt it's usually smaller, and in an alloy it also counts how the atoms share the space.", "Our own script averages the atoms' charges, and gives any maximum of the density on a bond between two like atoms of a non-metal or metalloid to those atoms.", "The values leave out spin–orbit coupling.", "The remaining notes are on the crystal's structure and ground state.", "With spin–orbit coupling a gap in r²SCAN+U is usually too narrow, so it needn't be nearer the real one than the gap without.", "r²SCAN+U can choose the wrong magnetic order, or give one to a crystal that really has none."], "caution": "The crystal's structure or ground state is in some doubt; see the notes after the results.", "structure": {"cell": {"a": 7.816, "b": 8.421, "c": 13.647, "beta": 123.59}, "sites": [["Rb", "4e", 0.2181, 0.0813, 0.7489], ["Ga", "2a", 0, 0, 0], ["Pu", "2d", 0.5, 0, 0.5], ["Br", "4e", 0.1473, 0.1854, 0.4502], ["Br", "4e", 0.2706, 0.7086, 0.4485], ["Br", "4e", 0.3613, 0.0276, 0.2571]], "relaxed_in": "r²SCAN+U (U = 1 eV on Pu)", "starting_structure": "a calculated one from the Alexandria database"}, "values": {"mean_charges_e": {"Rb": 0.87, "Ga": 0.7, "Pu": 1.93, "Br": -0.73}, "mean_basin_volumes_Å3": {"Rb": 30.2, "Ga": 24.2, "Pu": 21.5, "Br": 43.5}}, "ground_state": {"method": "r²SCAN+U", "program": "our DFT code", "energy_above_hull_meV_per_atom": 55, "magnetic_order": "antiferromagnetic", "kind_of_order_is_decided_in_this_method": false}, "notes_on_the_results": {"notes": ["The remaining notes are on the crystal's structure and ground state.", "The ground state's moments on plutonium are the spins alone, without the orbital moments that spin–orbit coupling brings. The real moments on plutonium, and their order, may be quite different, or they may vanish.", "The magnetic order is undecided, since the lowest states are too close to rank with confidence. The spins lie 7.8 Å or more apart and hardly couple, so they would be paramagnetic at all but the lowest temperatures.", "The gap depends on the order: in r²SCAN+U and on the same k-points, another state, with a net moment of 5.0 μB per formula unit, has a gap that is 0.16 eV narrower.", "The ground state's band edges weren't searched for again with spin–orbit coupling, so its gap with that may be too wide."]}, "run_times": {"this_property": ["Our DFT code, r²SCAN+U single point with Bader charges (40 atoms, 32 k-points, spin-polarised): 95 s on 16 vCPUs (AMD EPYC)."]}}